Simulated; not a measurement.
{"formula": "Sr3Pd4As4", "space_group": "Immm", "property": "optical response and colour of a metal", "method": {"name": "r²SCAN", "program": "dft", "known_error": "In our tests on 21 metals, its reflectance near 633 nm missed the measured one by 4 percentage points in the median, but by 19 to 28 in copper, TiN and AuAl₂, and in an earlier test by 38 in VN."}, "notes": ["The spectrum is that of independent particles, without local fields or spin–orbit coupling. The free electrons' damping isn't calculated, but taken as 0.1 eV. The transitions between bands are smeared by 0.1 eV, and their lifetimes, which would smooth peaks and dips, are left out.", "A reflectance is a flat surface's at normal incidence, and the colour is that of its mirror reflection in daylight. They and ε are means over polarisations. The film is free-standing and has that mean ε, and the sunlight is AM1.5G. The sphere is far smaller than the wavelength, and a value for a range is a mean over photon energy. The dip is the lowest clear local minimum from 390 to 750 nm, and its place is only rough.", "The lowest plasmon is taken as the first energy at which ε₁ rises through zero with an ε₂ under 2, or under 5 if that zero is sharp. The strongest peak of energy loss can lie far higher. Over 8 eV ε₁ often grazes zero, so the plasmon can be many eV wide, and another zero could have counted. Its energy hasn't been tested against measurement."], "values": {"unscreened_plasma_energy_of_free_electrons_eV": 3.43, "least_unscreened_plasma_energy_over_polarisations_eV": 2.85, "polarisation_of_plasmon_and_onset": "along a", "lowest_plasmon_eV": 13.68, "interband_onset_eV": null, "reflectance_percent": {"450 nm": 34, "550 nm": 42, "633 nm": 42, "650 nm": 43}, "permittivity_at_633_nm": {"ε1": 0.45, "ε2": 8.8}, "dip_in_reflectance": {"wavelength_nm": 420, "reflectance_percent": 28}, "interband_ε2": {"0.5 eV": 48, "0.75 eV": 22, "1 eV": 15, "1.25 eV": 11, "1.5 eV": 12, "2 eV": 8.9, "3 eV": 6.7, "5 eV": 6.2}, "colour_CIELAB": {"L*": 70, "a*": -1, "b*": 9, "C*": 9}, "sunlight_absorbed_by_an_opaque_piece_percent": 53, "daylight_through_a_10_nm_film_percent": 51, "width_of_hyperbolic_range_eV": 0.07, "absorption_of_a_small_sphere_in_water_um2_per_um3": {"400 to 700 nm": 22, "700 to 1350 nm": 11}, "mean_interband_ε2_from_800_to_2500_nm": 19}, "structure": {"cell": {"a": 4.368, "b": 4.387, "c": 25.001}, "sites": [["Sr", "2a", 0, 0, 0], ["Sr", "4j", 0.5, 0, 0.1483], ["Pd", "4i", 0, 0, 0.2488], ["Pd", "4j", 0.5, 0, 0.4025], ["As", "4i", 0, 0, 0.4486], ["As", "4j", 0.5, 0, 0.3037]], "relaxed_in": "r²SCAN", "starting_structure": "a calculated one from the Alexandria database"}, "ground_state": {"method": "r²SCAN", "program": "dft", "energy_above_hull_meV_per_atom": 19, "magnetic_order": "none"}, "notes_on_the_results": {"notes": ["The free electrons' plasma energy is 3.43 eV (4.0 along a, 3.3 along b and 2.9 along c). The plasmon is given for light polarised along a, where the crystal conducts best. That polarisation's ε₁ first rises through zero at 1.28 eV, but with an ε₂ of 8.4 that is too damped to count as a plasmon. The lowest zero that is sharp, or has little loss, is the plasmon at 13.68 eV. By axis, the lowest plasmons are: none under 8 eV (a zero at 1.28 eV is too damped) along a, none under 8 eV (a zero at 1.30 eV is too damped) along b and 2.86 eV along c.", "Up to 8 eV, the mean ε₂ of the transitions between bands has a local peak of 8.0 at 3.4 eV. For light polarised along a, the ε₂ of the transitions between bands is already over 1 at 0.3 eV, the lowest energy that is looked at, so no onset is given. A clear window, in which it stays under 1 just above the plasmon, is looked for only where the plasmon lies under 5 eV.", "At 633 nm, by axis, ε is 4.2 + 12i along a, 4.7 + 5.3i along b and −7.5 + 9.6i along c. Depending on the polarisation, it reflects 40% along a, 25% along b and 62% along c, a contrast of 37 points.", "Between 0.5 and 5 eV, a small sphere of it in water absorbs with its most prominent peak at 2.72 eV, where its cross-section for each volume is 34 μm² per μm³ and ε is −2.0 + 3.6i for the polarisation that absorbs most. By 5 eV that cross-section has risen further, to 48. The sphere's plasmon needs ε₁ near −3.5 and a small ε₂.", "From 2.22 eV to 2.29 eV the crystal is hyperbolic: ε₁ is negative for one polarisation and positive for another, and in both larger in size than ε₂. The loss matters least at 2.24 eV, where ε is 0.29 + 10i along a, 5.5 + 3.5i along b and −6.8 + 6.6i along c. Its lower end is set by the negative ε₁, and just beyond it ε is −7.3 + 7.3i along c. Its upper end is set by the negative ε₁, and just beyond it ε is −5.7 + 5.8i along c.", "The remaining notes are on the crystal's structure and ground state.", "The crystal lies 19 meV per atom above another structure of this formula, one from OQMD in space group Pmmm."]}, "run_times": {"this_property": ["r²SCAN single point with independent-particle optics (11 atoms, 240 k-points, 186 bands, k·p interpolation between the k-points): 4.0 min on 4 vCPUs (Intel Xeon)."]}}